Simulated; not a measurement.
{"formula": "Ni2Zn3Sn2", "space_group": "P6_3/mmc", "property": "optical response and colour of a metal", "method": {"name": "r²SCAN", "program": "dft", "known_error": "In our tests on 21 metals, its reflectance near 633 nm missed the measured one by 4 percentage points in the median, but by 19 to 28 in copper, TiN and AuAl₂, and in an earlier test by 38 in VN."}, "notes": ["The spectrum is that of independent particles, without local fields or spin–orbit coupling. The free electrons' damping isn't calculated, but taken as 0.1 eV. The transitions between bands are smeared by 0.1 eV, and their lifetimes, which would smooth peaks and dips, are left out.", "A reflectance is a flat surface's at normal incidence, and the colour is that of its mirror reflection in daylight. They and ε are means over polarisations. The film is free-standing and has that mean ε, and the sunlight is AM1.5G. The sphere is far smaller than the wavelength, and a value for a range is a mean over photon energy. The dip is the lowest clear local minimum from 390 to 750 nm, and its place is only rough.", "The lowest plasmon is taken as the first energy at which ε₁ rises through zero with an ε₂ under 2, or under 5 if that zero is sharp. The strongest peak of energy loss can lie far higher. Over 8 eV ε₁ often grazes zero, so the plasmon can be many eV wide, and another zero could have counted. Its energy hasn't been tested against measurement."], "structure": {"cell": {"a": 4.161, "c": 14.932}, "sites": [["Ni", "2a", 0, 0, 0], ["Ni", "2c", "1/3", "2/3", 0.25], ["Zn", "2d", "1/3", "2/3", 0.75], ["Zn", "4e", 0, 0, 0.1679], ["Sn", "4f", "1/3", "2/3", 0.0721]], "relaxed_in": "r²SCAN", "starting_structure": "a guess, made by putting other elements into another crystal's structure, and relaxing or resizing it with learned potentials"}, "values": {"unscreened_plasma_energy_of_free_electrons_eV": 5.79, "least_unscreened_plasma_energy_over_polarisations_eV": 4.62, "polarisation_of_plasmon_and_onset": "across c", "lowest_plasmon_eV": 14.12, "interband_onset_eV": null, "reflectance_percent": {"450 nm": 51, "550 nm": 58, "633 nm": 56, "650 nm": 56}, "permittivity_at_633_nm": {"ε1": -1.9, "ε2": 20}, "dip_in_reflectance": {"wavelength_nm": 420, "reflectance_percent": 47}, "interband_ε2": {"0.5 eV": 60, "0.75 eV": 21, "1 eV": 14, "1.25 eV": 21, "1.5 eV": 29, "2 eV": 20, "3 eV": 14, "5 eV": 8.1}, "plasmonic_quality_−ε1/ε2_at_633_nm": 0.09, "colour_CIELAB": {"L*": 80, "a*": -2, "b*": 6, "C*": 6}, "sunlight_absorbed_by_an_opaque_piece_percent": 37, "daylight_through_a_10_nm_film_percent": 22, "width_of_hyperbolic_range_eV": 0.0, "absorption_of_a_small_sphere_in_water_um2_per_um3": {"400 to 700 nm": 15, "700 to 1350 nm": 5.7}, "mean_interband_ε2_from_800_to_2500_nm": 24}, "ground_state": {"method": "r²SCAN", "program": "dft", "energy_above_hull_meV_per_atom": 0, "magnetic_order": "none"}, "notes_on_the_results": {"notes": ["The free electrons' plasma energy is 5.79 eV (6.3 across c and 4.6 along c). The plasmon is given for light polarised across c, where the crystal conducts best. That polarisation's ε₁ first rises through zero at 1.80 eV, but with an ε₂ of 18 that is too damped to count as a plasmon. The lowest zero that is sharp, or has little loss, is the plasmon at 14.12 eV.", "Up to 8 eV, the mean ε₂ of the transitions between bands has local peaks of 30 at 1.4 eV and 18 at 3.6 eV. For light polarised across c, the ε₂ of the transitions between bands is already over 1 at 0.3 eV, the lowest energy that is looked at, so no onset is given. A clear window, in which it stays under 1 just above the plasmon, is looked for only where the plasmon lies under 5 eV.", "At 633 nm, by axis, ε is 1.6 + 20i across c and −8.9 + 19i along c. Depending on the polarisation, it reflects 53% across c and 63% along c, a contrast of 11 points by the unrounded values.", "The absorption of a small sphere of it in water has no strong, clear peak between 0.5 and 5 eV, but rises to 62 μm² per μm³ by 5 eV. The sphere's plasmon needs ε₁ near −3.5 and a small ε₂.", "From 2.49 eV to 3.56 eV, ε₁ is negative for one polarisation and positive for another, and that is the widest of several such stretches. But to count as hyperbolic it has to be larger in size than ε₂ in both, and no such range is 0.05 eV wide. Within that stretch it comes nearest at 2.78 eV, where ε is −3.6 + 13i across c and 3.5 + 13i along c."]}, "run_times": {"this_property": ["r²SCAN single point with independent-particle optics (14 atoms, 363 k-points, 190 bands, k·p interpolation between the k-points): 2.9 min on 4 vCPUs (AMD EPYC)."]}}